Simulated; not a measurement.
{"formula": "SbI3", "space_group": "R-3", "property": "lattice thermal conductivity", "of": {"temperature_K": 600}, "method": {"name": "the phonons' Boltzmann equation with three-phonon, four-phonon and isotope scattering, and wave-like tunnelling between branches, on forces from r²SCAN+rVV10", "program": "The DFT code, phono3py 4.13 and FourPhonon 1.3, with our own scripts for the force constants", "known_error": "In our tests near 300 K, some in PBEsol, crystals that were too anharmonic for this method or had imaginary modes came out at 0.3 to 4 times the measured value."}, "notes": ["Wavevectors q are in the reciprocal axes of the conventional cell.", "The values leave out spin–orbit coupling.", "The remaining notes are on the crystal's structure and ground state.", "The gap of a halide in r²SCAN+rVV10 is typically 25 to 35% too narrow, by our tests.", "With spin–orbit coupling a gap in r²SCAN+rVV10 is usually too narrow, so it needn't be nearer the real one than the gap without."], "caution": "Some of these results are doubtful; see the notes after them.", "structure": {"cell": {"a": 7.424, "c": 20.703}, "sites": [["Sb", "6c", 0, 0, 0.1683], ["I", "18f", 0.0058, 0.3366, 0.919]], "relaxed_in": "r²SCAN+rVV10", "starting_structure": "a measured one from the Crystallography Open Database"}, "values": {"conductivity_W_per_m_K": null}, "ground_state": {"method": "r²SCAN+rVV10", "program": "dft", "energy_above_hull_meV_per_atom": 0, "magnetic_order": "none"}, "notes_on_the_results": {"notes": ["The conductivity isn't settled, since in displacements as large as thermal motion's at 600 K the cubic forces are 32.3% of the harmonic ones, and we trust force constants of the lattice at rest only up to 30%. The fitted force constants give no imaginary phonon.", "Its phonons' widths are on average 19.9% of their frequencies, counting none as over 100%, where we trust this perturbation theory only up to 8%. Much of the heat would pass by tunnelling between modes, which this method overestimates in a crystal of weakly bound layers, chains or molecules. The solution itself came to 0.35 W/(m K), as a mean over directions. That and the figures below may be far off, and count as no values. In our tests, crystals that were too anharmonic mostly came out at 0.4 to 0.9 times their measured conductivities, but CuI at 4 times. The force constants were fitted to the forces in 170 randomly displaced supercells, with Born charges found by perturbation theory with r²SCAN.", "By direction, the solution came to 0.41 W/(m K) in the plane of a and b, and 0.22 along c. The lowest isn't settled, since much of it is tunnelling between modes, which this method overestimates across weakly bound layers or chains.", "The heat capacity is 1.00 MJ/(m³ K). In displacements as large as classical thermal motion's, the cubic forces are 32% of the harmonic ones. The strongest bonds set that figure, which says little of a loosely held atom. Over all the modes, most of which carry little heat, the phonons' widths are on average 19.9% of their frequencies. Four-phonon collisions make 22% of the scattering of those that carry the heat.", "Half of the heat is carried by phonons below 21 cm⁻¹, and nine tenths below 49, in a spectrum that reaches 180 and whose widest gap runs from 66 to 81. Half is carried by free paths of over 5.4 nm, in modes that hold 1.4% of the heat capacity. Half is carried by phonons that are faster than 1.1 km/s, and half by those that live longer than 4.2 ps. These medians follow whichever modes still carry the heat, so more scattering can raise them.", "By frequency, in steps of 20 cm⁻¹ from zero, the shares of the heat are 47, 38, 7, 1, 1 and 1%, with 5% above 120. By branch, counted from the lowest at each wavevector, the first 6 carry 25, 27, 29, 3, 2 and 2%, and the other 18 together 11%.", "These are the 8 modes with the largest shares of the heat on this mesh of 1,089 wavevectors, each with its number of equivalent wavevectors, its frequency, speed and lifetime, and their joint share: branch 3 at q = (1/11, 0, 0), ×6, 11 cm⁻¹, 2.3 km/s, 14 ps, 4.7%; branch 2 at q = (1/11, 0, 0), ×6, 7 cm⁻¹, 1.5 km/s, 24 ps, 3.2%; branch 1 at q = (1/11, 0, 0), ×6, 5 cm⁻¹, 1.0 km/s, 40 ps, 2.6%; branch 1 at q = (1/11, 0, 1/3), ×6, 9 cm⁻¹, 1.4 km/s, 17 ps, 2.1%; branch 3 at q = (0, 1/11, 1/3), ×6, 15 cm⁻¹, 2.0 km/s, 7.5 ps, 1.9%; branch 3 at q = (1/11, 0, 1/3), ×6, 14 cm⁻¹, 2.0 km/s, 7.6 ps, 1.8%; branch 1 at q = (0, 1/11, 1/3), ×6, 8 cm⁻¹, 1.3 km/s, 17 ps, 1.7%; branch 2 at q = (0, 1/11, 1/3), ×6, 10 cm⁻¹, 1.4 km/s, 15 ps, 1.7%. The modes nearest Γ also stand for the longer waves that the mesh misses, so their shares, and those of the lowest frequencies, depend on the mesh. The four-phonon rates are sampled at random, so the lifetime and share of a mode that is scattered mostly that way can be far off.", "It would be 17% higher without four-phonon scattering, the same with one isotope of each element, and 1% lower by relaxation times, which treat every collision as resisting the flow. Tunnelling between modes gives 46% of it, or 0.16 W/(m K), which is left out of the shares of the heat above. Our own correction for the longest sound waves, which phono3py's mesh samples poorly, gives 6% of the conductivity. In grains of 100 nm, whose walls scatter every phonon, it is 0.33 W/(m K), or 94% as much. That includes 0.16 W/(m K) of tunnelling, which was calculated again with the walls' scattering added to the modes' widths. Of the heat in those grains, tunnelling aside, half is carried below 22 cm⁻¹ and nine tenths below 55, and the lowest three branches carry 79%. Tunnelling isn't calculated again for the mean values without four-phonon scattering and with one isotope of each element, but is held at 0.16 W/(m K).", "By the fitted force constants, the lowest optical mode at Γ is 38 cm⁻¹, with 100% of its kinetic energy on I; and the lowest mode of the waves that double the cell, at q = (0, 0, 3/2), is 18 cm⁻¹, moving the atoms mostly perpendicular to c, with 70% of its kinetic energy on I and 30% on Sb. Under 40 cm⁻¹ the fit can be off by tens of cm⁻¹, and can hide a weak instability. A mode can be low because its atoms are heavy, so these shares needn't show which atom is held most loosely.", "At 600 K its phonons are strongly damped. Heat then also shifts their frequencies, which is left out, and can change the value by a third or more.", "A separate calculation of its harmonic spectrum, by frozen waves, found no imaginary mode at its own wavevectors."]}, "run_times": {"this_property": ["Drawing of randomly displaced supercells: 1 s on 4 vCPUs (AMD EPYC).", "r²SCAN+rVV10 single point, 150 runs: from 12 s (32 atoms, 2 k-points) to 36 s (32 atoms, 4 k-points) on 4 vCPUs (AMD EPYC), summing to 52 min.", "r²SCAN+rVV10 single point, 24 runs: from 7 s to 20 s (both of those: 40 atoms, 4 k-points) on 16 vCPUs (AMD EPYC), summing to 4.7 min.", "r²SCAN DFPT permittivity and Born charges with their ground state (8 atoms, 4×4×4 k-mesh, further k-points of its own for the field's response): 14 s on 16 vCPUs (AMD EPYC).", "phono3py and FourPhonon, phonon Boltzmann transport with three-phonon scattering and randomly sampled four-phonon processes, after a fit of force constants to given forces (8 atoms, 1,089 three-phonon q-points): 2.1 min on 16 vCPUs (AMD EPYC).", "Together these used 5.4 vCPU-hours."]}}